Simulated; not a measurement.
{"formula": "Hf2N", "space_group": "P-3m1", "property": "electron–phonon coupling and superconductivity", "method": {"name": "Harmonic phonons and their coupling to the electrons by linear response in r²SCAN, without spin–orbit coupling, and then the isotropic Eliashberg equations, with an assumed μ* of 0.13, the conventional value (arXiv:cond-mat/9604124), which we take at the phonons' root mean square energy", "program": "dft", "known_error": "In our tests on 39 superconductors it gave 0.3 to 5.5 times the measured transition temperature, and typically 1.3 times, on 20 its λ was typically 1.5 times the value inferred from experiment, and a few metals that hardly superconduct, or don't, got transitions of up to 12 K."}, "notes": ["The mesh of phonons stands for a supercell 12 Å wide. The electrons' smearing of 0.4 eV, with which the phonons were calculated, can hide a weak charge-density wave. For the sums over the Fermi surface, the phonons and their coupling were interpolated onto a much denser mesh.", "Our own script gets the gap at 0 K, which is Δ and not 2Δ, from the isotropic transition by Mitrović's fit, the coherence length from that gap, and the penetration depth from λ and the plasma energy, as means over directions for a crystal without defects."], "caution": "Some of these results are doubtful; see the notes after them.", "structure": {"cell": {"a": 3.224, "c": 5.165}, "sites": [["Hf", "2d", "1/3", "2/3", 0.2477], ["N", "1a", 0, 0, 0]], "relaxed_in": "r²SCAN", "starting_structure": "a calculated one from the Alexandria database"}, "values": {"electron_phonon_coupling_lambda": 0.59, "lambda_by_the_element_that_moves": {"Hf": 0.49, "N": 0.1}, "three_lowest_branches_share_of_lambda_percent": 57, "most_strongly_coupled_share_of_the_zone_that_gives_half_of_lambda_percent": 37, "superconducting_temperature_K": 2.7, "superconducting_temperature_at_other_mu_star_K": {"0.10": 4.0, "0.16": 1.7}, "superconducting_temperature_anisotropic_K": 3.1, "superconducting_temperature_by_mcmillans_formula_K": 3.1, "superconducting_temperature_by_allen_and_dynes_formula_K": 3.1, "superconducting_gap_meV": 0.41, "gap_spread_percent": 54, "london_penetration_depth_nm": 59, "coherence_length_nm": 130, "sommerfeld_coefficient_with_phonon_enhancement_mJ_per_K2_per_mol_of_formula_units": 7.8, "states_of_both_spins_at_fermi_level_per_eV_per_atom": 0.69, "plasma_energy_eV": 4.2, "root_mean_square_fermi_speed_1e6_m_per_s": 0.39, "coupling_weighted_logarithmic_mean_phonon_energy_meV": 18, "coupling_weighted_root_mean_square_phonon_energy_meV": 27, "lambda_times_mean_square_phonon_energy_meV2": 430, "phonon_energy_below_which_half_of_lambda_lies_meV": 15, "highest_phonon_energy_meV": 65}, "ground_state": {"method": "r²SCAN", "program": "dft", "energy_above_hull_meV_per_atom": 0, "magnetic_order": "none"}, "notes_on_the_results": {"notes": ["The anisotropic transition temperature is from equations that let the gap vary over the Fermi surface, and follow the density of states away from the Fermi level. At a quarter of that temperature, the middle 90% of the states at the Fermi level have gaps of 0.35 to 0.60 meV, a spread of 54% of their mean.", "With an eighth of the points on the mesh for the Fermi surface, λ comes out within 1%, and the transition within 0.1 K. The full mesh's density of states is within 3% of the converged one. The phonons' own mesh wasn't refined. At q = (0, 0, 0.5) and q = (0.5, 0, 0.5) in the reciprocal axes of the cell that is given, where a distortion would double the primitive cell, the phonons are merely interpolated, so an instability there could be missed."]}, "run_times": {"this_property": ["r²SCAN single point (3 atoms, 240 k-points): 3 s on 4 vCPUs (Intel Xeon 6975P-C).", "r²SCAN relaxation, 2 runs (3 atoms): 10 s (972 k-points, 4 steps) and 18 s (5,616 k-points, 5 steps) on 4 vCPUs (Intel Xeon).", "r²SCAN DFPT electron–phonon coupling with its ground state, Boltzmann resistivity and Eliashberg equations (3 atoms, 972 k-points, 36-point q-mesh, 18,432-point fine k- and q-mesh): 45 min on 60 vCPUs (Intel Xeon).", "Together these used 45 vCPU-hours."]}}